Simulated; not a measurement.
{"material": "MgS/In₀.₇₅Al₀.₂₅P on In₀.₇₅Al₀.₂₅P(110)", "family": "junctions between semiconductors of different families", "design": {"substrate": "In0.75Al0.25P", "face": "110", "first": "MgS", "second": "In0.75Al0.25P"}, "junction": "MgS/In₀.₇₅Al₀.₂₅P on In₀.₇₅Al₀.₂₅P(110)", "substrate": "In0.75Al0.25P", "face": "110", "method": "VASP. Each layer is strained to the substrate's lattice and relaxed in r²SCAN+rVV10. Its band edges are HSE06's, plus the shift that spin–orbit coupling gives the valence edge in r²SCAN. A superlattice of the two, relaxed in r²SCAN, lines them up. An alloy's conduction edge is the centre of its lowest unfolded valley. Its valence edge comes from the centre of its cell's three top levels, split again by the standard three-band formula, with its parents' calculated splitting under this strain and the cell's own strength of spin–orbit coupling.", "check_against_measurements": {"summary": "Against 14 measured junctions between families, the barrier for holes missed by 0.38 eV on average and by up to 0.75. Ten have germanium or its tin alloy as one side, six of them from one laboratory, and all ten steps came out too large in size. Only two join a III–V to a II–VI, and both came out about 0.2 eV too small. The other two, with silicon and copper chloride, came out 0.6 eV too small, and silicon-rich layers were left out of these rules after that was seen. Ten were measured on (001), where the offset depends on the interface's make-up, and all were calculated on (110). Barriers for electrons missed by 0.34 on average, their changes were no better than predicting none, and the gaps weren't scored.", "properties": {"barrier for holes": {"bar": "missed, with values 0.38 eV off on average against a bar of 0.34, though its error in a change is 0.17 where predicting no change has 0.49", "least_change_taken_as_resolved": "0.65 eV"}}, "failed": {"barrier for electrons": "an error in a change of 0.34 eV, against a bar of 0.17 and 0.33 for predicting no change"}}, "limits": "The atoms are at rest and the interfaces abrupt. Each layer is taken as coherent and uniform, whether or not it could be grown so. This method's gaps are mostly too small, by up to about 0.3 eV in cubic III–V compounds, 0.5 in cubic II–VI ones and 0.9 in ZnO, so it can close a narrow gap that is really open. Real interfaces between families mix and dope each other, which is left out. Against the centre of the top levels in cells of 256 atoms, in r²SCAN without spin–orbit coupling, an alloy's valence edge was mostly within 0.04 eV, but up to 0.12 too low in alloys of very unlike anions, whose highest, partly localised level lay up to 0.18 above it. The small cell also mixes the valleys, so the conduction edge can lie 0.3 eV above the cell's lowest level, and is then uncertain by about 0.1.", "definition": "A barrier is the step in energy that a carrier meets in passing from the first layer into the second, as the mean of the superlattice's two interfaces. For electrons it is the second layer's conduction edge less the first's, and for holes the first layer's valence edge less the second's.", "barriers_eV": {"HSE06": {"electrons": -0.425, "holes": -1.836}, "HSE06 with spin–orbit coupling": {"electrons": -0.425, "holes": -1.858}}, "alignment_as_calculated": "of type I, with both carriers in the second layer, though its smaller barrier is near enough to zero for the method's error to change the type", "first_layer": {"material": "MgS", "cell": "four atoms", "unstrained_a_by_Vegards_law_A": 5.647, "mean_strain_in_plane_percent": 2.36, "strain_along_growth_axis_percent": -1.89, "mean_tensile_stress_in_plane_GPa": 2.4, "mean_bond_lengths_A": {"Mg–S": 2.469}, "band_gap_eV": {"HSE06": 4.246, "HSE06 with spin–orbit coupling": 4.241}, "HSE06_valleys_above_conduction_edge_eV": {"Γ": [-0.0], "X": [0.45, 0.45, 0.47], "Δ": [0.66, 0.66, 0.66], "L": [1.68, 1.68, 1.84, 1.84]}, "r2SCAN_splitting_of_top_two_valence_bands_eV": 0.19, "structure_before_relaxing": {"cell_A": [[4.087, 0.0, 0.0], [0.0, 5.78, 0.0], [0.0, 0.0, 3.938]], "symbols": ["Mg", "S", "Mg", "S"], "positions_A": [[0.0, 0.0, 0.984], [0.0, 1.445, 2.953], [2.044, 2.89, 2.953], [2.044, 4.335, 0.984]]}, "structure_after_relaxing": {"cell_A": [[4.087, 0.0, 0.0], [0.0, 5.78, 0.0], [0.0, 0.0, 3.918]], "symbols": ["Mg", "S", "Mg", "S"], "positions_A": [[0.0, -0.018, 0.979], [-0.0, 1.463, 2.938], [2.044, 2.872, 2.938], [2.044, 4.353, 0.979]]}}, "second_layer": {"material": "In0.75Al0.25P", "cell": "one special quasirandom structure of 32 atoms", "unstrained_a_by_Vegards_law_A": 5.78, "mean_strain_in_plane_percent": 0.0, "strain_along_growth_axis_percent": -0.15, "mean_tensile_stress_in_plane_GPa": 0.2, "mean_bond_lengths_A": {"Al–P": 2.391, "In–P": 2.541}, "band_gap_eV": {"HSE06": 1.985, "HSE06 with spin–orbit coupling": 1.958}, "HSE06_valleys_above_conduction_edge_eV": {"Γ": [0.0], "X": [0.36, 0.37, 0.31], "Δ": [0.44, 0.44, 0.38], "L": [0.49, 0.5, 0.5, 0.49]}, "splitting_of_top_two_valence_bands_from_its_parents_under_this_strain_eV": 0.0, "small_cells_own_highest_level_above_the_valence_edge_eV": 0.026, "structure_before_relaxing": {"cell_A": [[8.174, 0.0, 0.0], [0.0, 11.56, 0.0], [0.0, 0.0, 8.174]], "symbols": ["In", "P", "In", "P", "In", "P", "In", "P", "In", "P", "In", "P", "Al", "P", "Al", "P", "In", "P", "In", "P", "Al", "P", "In", "P", "In", "P", "In", "P", "Al", "P", "In", "P"], "positions_A": [[0.0, 0.0, 1.022], [0.0, 1.445, 3.065], [2.044, 2.89, 3.065], [2.044, 4.335, 1.022], [0.0, 0.0, 5.109], [0.0, 1.445, 7.152], [2.044, 2.89, 7.152], [2.044, 4.335, 5.109], [0.0, 5.78, 1.022], [0.0, 7.225, 3.065], [2.044, 8.67, 3.065], [2.044, 10.115, 1.022], [0.0, 5.78, 5.109], [0.0, 7.225, 7.152], [2.044, 8.67, 7.152], [2.044, 10.115, 5.109], [4.087, 0.0, 1.022], [4.087, 1.445, 3.065], [6.131, 2.89, 3.065], [6.131, 4.335, 1.022], [4.087, 0.0, 5.109], [4.087, 1.445, 7.152], [6.131, 2.89, 7.152], [6.131, 4.335, 5.109], [4.087, 5.78, 1.022], [4.087, 7.225, 3.065], [6.131, 8.67, 3.065], [6.131, 10.115, 1.022], [4.087, 5.78, 5.109], [4.087, 7.225, 7.152], [6.131, 8.67, 7.152], [6.131, 10.115, 5.109]]}, "structure_after_relaxing": {"cell_A": [[8.174, 0.0, 0.0], [0.0, 11.56, 0.0], [0.0, 0.0, 8.162]], "symbols": ["In", "P", "In", "P", "In", "P", "In", "P", "In", "P", "In", "P", "Al", "P", "Al", "P", "In", "P", "In", "P", "Al", "P", "In", "P", "In", "P", "In", "P", "Al", "P", "In", "P"], "positions_A": [[0.023, -0.037, 1.004], [0.007, 1.444, 3.07], [2.063, 2.912, 3.121], [2.053, 4.311, 1.021], [0.021, -0.03, 5.117], [-0.0, 1.471, 7.133], [2.064, 2.917, 7.083], [2.044, 4.517, 5.102], [0.017, 5.811, 0.998], [0.001, 7.163, 3.169], [2.06, 8.646, 3.111], [2.046, 9.969, 0.919], [0.017, 5.817, 5.117], [0.101, 7.252, 7.026], [2.062, 8.642, 7.089], [2.147, 10.113, 5.204], [4.067, -0.032, 1.005], [4.074, 1.354, 3.173], [6.108, 2.917, 3.123], [6.121, 4.339, 1.015], [4.069, -0.022, 5.119], [4.086, 1.38, 7.03], [6.109, 2.922, 7.087], [6.129, 4.543, 5.117], [4.071, 5.808, 0.998], [4.086, 7.134, 3.161], [6.114, 8.641, 3.116], [6.132, 10.058, 1.022], [4.07, 5.81, 5.118], [3.986, 7.225, 7.036], [6.115, 8.638, 7.089], [6.028, 10.205, 5.103]]}}, "superlattice_before_relaxing": {"cell_A": [[8.174, 0.0, 0.0], [0.0, 11.56, 0.0], [0.0, 0.0, 31.995]], "symbols": ["Mg", "S", "Mg", "S", "Mg", "S", "Mg", "S", "Mg", "S", "Mg", "S", "Mg", "S", "Mg", "S", "Mg", "S", "Mg", "S", "Mg", "S", "Mg", "S", "Mg", "S", "Mg", "S", "Mg", "S", "Mg", "S", "Mg", "S", "Mg", "S", "Mg", "S", "Mg", "S", "Mg", "S", "Mg", "S", "Mg", "S", "Mg", "S", "Mg", "S", "Mg", "S", "Mg", "S", "Mg", "S", "Mg", "S", "Mg", "S", "Mg", "S", "Mg", "S", "In", "P", "In", "P", "In", "P", "In", "P", "In", "P", "In", "P", "Al", "P", "Al", "P", "In", "P", "In", "P", "Al", "P", "In", "P", "In", "P", "In", "P", "Al", "P", "In", "P", "In", "P", "In", "P", "In", "P", "In", "P", "In", "P", "In", "P", "Al", "P", "Al", "P", "In", "P", "In", "P", "Al", "P", "In", "P", "In", "P", "In", "P", "Al", "P", "In", "P"], "positions_A": [[0.0, 11.542, 0.979], [0.0, 1.463, 2.938], [2.044, 2.872, 2.938], [2.044, 4.353, 0.979], [0.0, 11.542, 4.897], [0.0, 1.463, 6.856], [2.044, 2.872, 6.856], [2.044, 4.353, 4.897], [0.0, 11.542, 8.815], [0.0, 1.463, 10.773], [2.044, 2.872, 10.773], [2.044, 4.353, 8.815], [0.0, 11.542, 12.732], [0.0, 1.463, 14.691], [2.044, 2.872, 14.691], [2.044, 4.353, 12.732], [0.0, 5.762, 0.979], [0.0, 7.243, 2.938], [2.044, 8.652, 2.938], [2.044, 10.133, 0.979], [0.0, 5.762, 4.897], [0.0, 7.243, 6.856], [2.044, 8.652, 6.856], [2.044, 10.133, 4.897], [0.0, 5.762, 8.815], [0.0, 7.243, 10.773], [2.044, 8.652, 10.773], [2.044, 10.133, 8.815], [0.0, 5.762, 12.732], [0.0, 7.243, 14.691], [2.044, 8.652, 14.691], [2.044, 10.133, 12.732], [4.087, 11.542, 0.979], [4.087, 1.463, 2.938], [6.131, 2.872, 2.938], [6.131, 4.353, 0.979], [4.087, 11.542, 4.897], [4.087, 1.463, 6.856], [6.131, 2.872, 6.856], [6.131, 4.353, 4.897], [4.087, 11.542, 8.815], [4.087, 1.463, 10.773], [6.131, 2.872, 10.773], [6.131, 4.353, 8.815], [4.087, 11.542, 12.732], [4.087, 1.463, 14.691], [6.131, 2.872, 14.691], [6.131, 4.353, 12.732], [4.087, 5.762, 0.979], [4.087, 7.243, 2.938], [6.131, 8.652, 2.938], [6.131, 10.133, 0.979], [4.087, 5.762, 4.897], [4.087, 7.243, 6.856], [6.131, 8.652, 6.856], [6.131, 10.133, 4.897], [4.087, 5.762, 8.815], [4.087, 7.243, 10.773], [6.131, 8.652, 10.773], [6.131, 10.133, 8.815], [4.087, 5.762, 12.732], [4.087, 7.243, 14.691], [6.131, 8.652, 14.691], [6.131, 10.133, 12.732], [0.023, 11.523, 16.674], [0.007, 1.444, 18.74], [2.063, 2.912, 18.791], [2.053, 4.311, 16.691], [0.021, 11.53, 20.787], [8.174, 1.471, 22.804], [2.064, 2.917, 22.754], [2.044, 4.517, 20.772], [0.017, 5.811, 16.668], [0.001, 7.163, 18.839], [2.06, 8.646, 18.782], [2.046, 9.969, 16.589], [0.017, 5.817, 20.787], [0.101, 7.252, 22.696], [2.062, 8.642, 22.759], [2.147, 10.113, 20.875], [4.067, 11.528, 16.675], [4.074, 1.354, 18.843], [6.108, 2.917, 18.793], [6.121, 4.339, 16.685], [4.069, 11.538, 20.789], [4.086, 1.38, 22.701], [6.109, 2.922, 22.758], [6.129, 4.543, 20.788], [4.071, 5.808, 16.668], [4.086, 7.134, 18.831], [6.114, 8.641, 18.787], [6.132, 10.058, 16.692], [4.07, 5.81, 20.788], [3.986, 7.225, 22.706], [6.115, 8.638, 22.759], [6.028, 10.205, 20.774], [0.023, 11.523, 24.836], [0.007, 1.444, 26.902], [2.063, 2.912, 26.953], [2.053, 4.311, 24.853], [0.021, 11.53, 28.95], [8.174, 1.471, 30.966], [2.064, 2.917, 30.916], [2.044, 4.517, 28.934], [0.017, 5.811, 24.83], [0.001, 7.163, 27.001], [2.06, 8.646, 26.944], [2.046, 9.969, 24.751], [0.017, 5.817, 28.95], [0.101, 7.252, 30.858], [2.062, 8.642, 30.922], [2.147, 10.113, 29.037], [4.067, 11.528, 24.837], [4.074, 1.354, 27.005], [6.108, 2.917, 26.955], [6.121, 4.339, 24.847], [4.069, 11.538, 28.951], [4.086, 1.38, 30.863], [6.109, 2.922, 30.92], [6.129, 4.543, 28.95], [4.071, 5.808, 24.83], [4.086, 7.134, 26.993], [6.114, 8.641, 26.949], [6.132, 10.058, 24.854], [4.07, 5.81, 28.951], [3.986, 7.225, 30.869], [6.115, 8.638, 30.921], [6.028, 10.205, 28.936]]}, "superlattice_after_relaxing": {"cell_A": [[8.174, 0.0, 0.0], [0.0, 11.56, 0.0], [0.0, 0.0, 31.995]], "symbols": ["Mg", "S", "Mg", "S", "Mg", "S", "Mg", "S", "Mg", "S", "Mg", "S", "Mg", "S", "Mg", "S", "Mg", "S", "Mg", "S", "Mg", "S", "Mg", "S", "Mg", "S", "Mg", "S", "Mg", "S", "Mg", "S", "Mg", "S", "Mg", "S", "Mg", "S", "Mg", "S", "Mg", "S", "Mg", "S", "Mg", "S", "Mg", "S", "Mg", "S", "Mg", "S", "Mg", "S", "Mg", "S", "Mg", "S", "Mg", "S", "Mg", "S", "Mg", "S", "In", "P", "In", "P", "In", "P", "In", "P", "In", "P", "In", "P", "Al", "P", "Al", "P", "In", "P", "In", "P", "Al", "P", "In", "P", "In", "P", "In", "P", "Al", "P", "In", "P", "In", "P", "In", "P", "In", "P", "In", "P", "In", "P", "In", "P", "Al", "P", "Al", "P", "In", "P", "In", "P", "Al", "P", "In", "P", "In", "P", "In", "P", "Al", "P", "In", "P"], "positions_A": [[0.008, 11.455, 0.992], [0.006, 1.368, 2.957], [2.044, 2.767, 2.936], [2.051, 4.334, 1.046], [0.0, 11.448, 4.903], [0.002, 1.38, 6.847], [2.044, 2.78, 6.834], [2.045, 4.266, 4.881], [0.001, 11.446, 8.793], [0.0, 1.377, 10.744], [2.044, 2.776, 10.726], [2.044, 4.271, 8.781], [-0.0, 11.43, 12.684], [-0.0, 1.395, 14.612], [2.041, 2.792, 14.617], [2.044, 4.273, 12.664], [0.019, 5.759, 0.931], [-0.001, 7.172, 2.941], [2.045, 8.542, 2.893], [2.048, 9.977, 0.857], [-0.0, 5.663, 4.879], [0.001, 7.157, 6.831], [2.045, 8.561, 6.806], [2.045, 10.049, 4.837], [0.001, 5.672, 8.791], [-0.0, 7.155, 10.753], [2.044, 8.555, 10.726], [2.044, 10.044, 8.768], [-0.0, 5.66, 12.71], [-0.001, 7.185, 14.652], [2.04, 8.593, 14.654], [2.043, 10.046, 12.674], [4.083, 11.467, 0.925], [4.083, 1.366, 2.909], [6.133, 2.77, 2.909], [6.127, 4.365, 1.024], [4.088, 11.453, 4.875], [4.086, 1.376, 6.833], [6.131, 2.779, 6.828], [6.131, 4.259, 4.868], [4.087, 11.449, 8.791], [4.086, 1.373, 10.754], [6.13, 2.777, 10.728], [6.13, 4.27, 8.778], [4.086, 11.435, 12.709], [4.085, 1.393, 14.655], [6.13, 2.792, 14.629], [6.129, 4.272, 12.672], [4.073, 5.752, 0.967], [4.091, 7.179, 2.958], [6.133, 8.555, 2.955], [6.13, 10.068, 1.023], [4.089, 5.663, 4.887], [4.087, 7.158, 6.836], [6.13, 8.557, 6.835], [6.131, 10.056, 4.892], [4.086, 5.671, 8.791], [4.087, 7.155, 10.748], [6.13, 8.552, 10.727], [6.13, 10.048, 8.783], [4.086, 5.659, 12.701], [4.085, 7.196, 14.632], [6.131, 8.587, 14.627], [6.129, 10.051, 12.663], [-0.004, 11.554, 16.783], [0.0, 1.567, 18.763], [2.062, 3.039, 18.774], [2.045, 4.318, 16.596], [0.02, 11.626, 20.802], [8.174, 1.564, 22.824], [2.063, 3.015, 22.769], [2.043, 4.618, 20.785], [-0.004, 5.758, 16.816], [-0.003, 7.263, 18.867], [2.06, 8.753, 18.822], [2.043, 10.095, 16.671], [0.017, 5.924, 20.821], [0.104, 7.355, 22.726], [2.061, 8.744, 22.801], [2.149, 10.209, 20.921], [4.087, 11.553, 16.837], [4.077, 1.481, 18.905], [6.105, 3.042, 18.818], [6.125, 4.306, 16.623], [4.071, 11.635, 20.828], [4.088, 1.479, 22.733], [6.111, 3.019, 22.783], [6.129, 4.653, 20.821], [4.086, 5.758, 16.776], [4.086, 7.226, 18.841], [6.11, 8.753, 18.764], [6.127, 10.098, 16.622], [4.068, 5.917, 20.813], [3.984, 7.327, 22.732], [6.116, 8.738, 22.78], [6.027, 10.293, 20.781], [0.022, 11.624, 24.868], [0.006, 1.537, 26.941], [2.062, 3.009, 26.978], [2.054, 4.406, 24.875], [0.024, 11.65, 29.015], [8.174, 1.521, 31.089], [2.057, 2.941, 30.878], [2.043, 4.615, 28.968], [0.018, 5.907, 24.854], [0.0, 7.259, 27.019], [2.059, 8.745, 26.979], [2.046, 10.069, 24.789], [0.021, 5.934, 28.978], [0.116, 7.303, 30.908], [2.066, 8.681, 30.891], [2.15, 10.218, 29.067], [4.068, 11.625, 24.865], [4.077, 1.452, 27.024], [6.11, 3.019, 26.982], [6.123, 4.436, 24.873], [4.069, 11.656, 28.981], [4.087, 1.437, 30.921], [6.117, 2.944, 30.869], [6.131, 4.649, 28.984], [4.072, 5.907, 24.855], [4.088, 7.231, 27.017], [6.116, 8.746, 26.983], [6.132, 10.156, 24.88], [4.067, 5.923, 28.986], [3.97, 7.257, 30.937], [6.11, 8.627, 30.873], [6.03, 10.309, 28.984]]}, "run_times": ["r²SCAN+rVV10 relaxation of a strained layer in VASP, 2 runs (4 to 32 atoms): 190 to 1,648 s each on 16 vCPUs (AMD EPYC).", "r²SCAN and HSE06 levels of a strained layer in VASP, 2 runs (4 to 32 atoms): 71 to 1,366 s each on 16 vCPUs (AMD EPYC, Intel Xeon).", "r²SCAN levels of a strained layer, without and with spin–orbit coupling, in VASP, 2 runs (4 to 32 atoms): 53 to 681 s each on 16 vCPUs (AMD EPYC).", "r²SCAN relaxation of the superlattice in VASP (128 atoms): 2,118 s on 60 vCPUs (AMD EPYC)."]}